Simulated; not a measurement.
{"formula": "HfZrTi", "space_group": "P6_3/mmc", "property": "magnetic ground state among collinear orders", "method": {"name": "r²SCAN", "program": "dft", "known_error": "On metals with no moment on V to Ni or in an f shell in our tests, it told rightly whether a magnet has a net moment or is an antiferromagnet in 4 of 7, gave moments to 7 of 18 that have no magnetic order, and made weak magnets' moments several times too large. Its competing phases and elements may have used one too. Put on one zero, their energies agreed within 0.13 meV per atom in nine of ten, but about one magnetic run in fifty ended in another state."}, "notes": ["The moments are spins alone, and a site's is that within a sphere whose radius is about 0.4 of its atom's shortest bond.", "The values with spin–orbit coupling rest on a further run, with no atom moved and the spins started along c. All the others leave it out."], "caution": "Some of these results are doubtful; see the notes after them.", "values": {"magnetic_order": "antiferromagnetic", "kind_of_order_is_decided_in_this_method": false, "net_moment_μB_per_formula_unit": 0.0, "site_moments_μB": {"Zr": [0.12, -0.12], "Ti": [0.39, -0.39]}, "with_spin_orbit": {"sizes_of_spin_moments_μB": {"Ti": 0.42}}, "without_it_on_the_same_k_points": {"sizes_of_spin_moments_μB": {"Ti": 0.42}}}, "structure": {"cell": {"a": 4.867, "c": 6.096}, "sites": [["Hf", "2a", 0, 0, 0], ["Zr", "2c", "1/3", "2/3", 0.25], ["Ti", "2d", "1/3", "2/3", 0.75]], "relaxed_in": "r²SCAN", "starting_structure": "a calculated one from the Open Quantum Materials Database"}, "ground_state": {"method": "r²SCAN", "program": "dft", "energy_above_hull_meV_per_atom": 16}, "notes_on_the_results": {"notes": ["The magnetic order is undecided, since the lowest states are too close to rank with confidence. The values are for one of them. Spins are opposed in all of the Ti–Ti pairs at 4.15 Å and in none at 4.87 Å. The spins form alternating (001) layers, 3.0 Å apart. Only some starts reach its moments, and DFT often gives such a metal moments that the real one lacks, so this one's may not be real.", "This is the lowest state found from nine collinear starts. With the two compared states relaxed and with the full k-points, this state lies 0.9 meV per Ti below the state without moments."]}}